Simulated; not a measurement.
{"formula": "Cs4Ho3ErSe8", "space_group": "R-3m", "property": "band gap", "method": {"name": "HSE06, without phonons or spin–orbit coupling", "program": "our DFT code", "known_error": "In our tests on six semiconductors with 4f electrons in the core, HSE06's gap was narrower than the measured one, mostly an edge of absorption, by 0.35 eV on average and by up to 0.6."}, "notes": ["Whether the gap is direct is left open, since the calculated cell is nearly 4 copies of a smaller one, whose bands it folds together.", "Real 4f levels can lie within the gap, and absorb light below it.", "The remaining notes are on the crystal's structure and ground state.", "Ho and Er are calculated as trivalent, with their 4f electrons held in the core, so those moments and levels are left out. Their PAW files are pslibrary's, regenerated with an added f projector that was set by agreement with VASP."], "values": {"band_gap_eV": 2.57, "gap_type": null, "least_direct_gap_eV": null}, "structure": {"cell": {"a": 8.357, "c": 24.917}, "sites": [["Cs", "3a", 0, 0, 0], ["Cs", "9e", 0.5, 0, 0], ["Ho", "9d", 0.5, 0, 0.5], ["Er", "3b", 0, 0, 0.5], ["Se", "6c", 0, 0, 0.2286], ["Se", "18h", 0.1662, 0.8338, 0.5618]], "relaxed_in": "r²SCAN+rVV10", "starting_structure": "a calculated one from the Alexandria database"}, "ground_state": {"method": "r²SCAN+rVV10", "program": "our DFT code", "energy_above_hull_meV_per_atom": 2, "band_gap_eV": 2.09, "magnetic_order_without_4f_moments": "none"}, "run_times": {"this_property": ["Our DFT code, HSE06 single point with band energies (16 atoms, 25 k-points, bands at 2 k-points): 5.2 min on 16 vCPUs (Intel Xeon)."]}}